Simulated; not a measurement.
{"material": "amorphous B₆₇H₂₄N₉ at 1.426 g/cm³", "family": "covalent amorphous films", "design": {"base": "B", "second": "N", "second_percent": 9, "third": "H", "third_percent": 24, "fourth": null, "fourth_percent": 0, "packing": 61}, "nominal_atomic_percent": {"B": 67.0, "H": 24.0, "N": 9.0}, "method": "One cell of this glass, which learned potentials quenched from the melt and DFT then relaxed. One cell's values scatter about the glass's. Springs hindered gas molecules from forming while it was hot, and where there is Si they also hinder any O from bonding to C or H. The density is an input. So fast a quench leaves far more dangling bonds than a real film has, and the composition may really crystallise or unmix. VASP then calculated the cells in r²SCAN+rVV10 at one k-point, without spin. A cell counts as relaxed if no force is over 0.15 eV/Å. A learned potential proposes how the ions follow a strain or a field, and directions in which it slides are pinned. That can leave one cell's modulus a fifth too high. The moduli are Voigt's averages, an upper bound. Neighbours are counted within 0.4 Å of the sum of their covalent radii but not across four-membered rings, and their means are over the atoms other than hydrogen. The mean bond length averages each kind of bond's median, and leaves out bonds to hydrogen. The formation energy is from the elements' crystals and molecules, whose runs had their own cutoff and k-meshes, with no correction. The electrons' responses are plain r²SCAN's. The spectrum is of independent electrons on a finer mesh, with the empty bands raised by HSE06's shift. The index is at 633 nm, from ε∞ in a finite field, with that spectrum's dispersion. A defect's absorption can pull a cell's index below √ε∞.", "check_against_measurements": {"summary": "Against measurements on deposited films, at their measured densities, this method's mean error, and its root-mean-square error in a change, were: Young's modulus 15% high and 31% (9 cases, and 4 with no value); index 31% high and 76% (10 cases, and 7 with no value); dielectric constant κ 4% low and 23% (13 cases, and 1 with no value). Over amorphous materials of all sorts, they were 1% high and 2% for 50 bond lengths, and 1% high and 13% for 53 coordination numbers. The index did no better than predicting no change. No formation energy or thermal conductivity was compared.", "properties": {"Young's modulus": {"bar": "missed, with an error in a change of 31%, against a bar of 22% and 143% for predicting no change", "least_change_taken_as_resolved": "37%"}, "dielectric constant κ": {"bar": "missed, with an error in a change of 23%, against a bar of 15% and 40% for predicting no change", "least_change_taken_as_resolved": "27%"}, "mean bond length": {"bar": "missed, with an error in a change of 2.7% among films, against a bar of 2% and 22% for predicting no change", "least_change_taken_as_resolved": "4%"}, "mean coordination number": {"bar": "missed, with an error in a change of 13% (15% among films), against a bar of 10% and 69% for predicting no change", "least_change_taken_as_resolved": "17%"}}, "failed": {"refractive index": "an error in a change of 76%, against a bar of 3.5% and 18% for predicting no change"}}, "atoms_in_the_cell": {"B": 82, "H": 29, "N": 11}, "density_g_per_cm3": 1.426, "youngs_modulus_gpa": 83.541, "mean_coordination": 5.14, "mean_bond_length_angstrom": 1.739, "formation_energy_ev_per_atom": -0.11, "pressure_gpa": -1.732, "static_dielectric_constant": 5.707, "refractive_index": 2.186, "bulk_modulus_gpa": 47.531, "shear_modulus_gpa": 34.605, "electronic_dielectric_constant": 4.4, "hse06_gap_between_levels_at_gamma_ev": 1.457, "failures": [], "structure_from_the_learned_potential": {"cubic_cell_side_angstrom": 10.76, "positions_angstrom": {"B": [[8.072, 10.176, 7.667], [10.676, 3.684, 1.018], [0.015, 1.203, 10.087], [7.199, 4.343, 10.66], [0.292, 5.141, 9.181], [7.363, 2.183, 6.984], [9.349, 10.74, 6.328], [10.348, 2.512, 7.707], [8.523, 5.322, 3.102], [0.346, 5.355, 0.341], [4.528, 2.991, 1.396], [2.073, 5.148, 5.364], [3.165, 4.956, 10.243], [9.628, 4.053, 2.438], [10.328, 5.667, 3.272], [8.082, 3.451, 9.638], [7.537, 5.553, 9.331], [3.716, 7.455, 8.812], [2.846, 4.246, 4.108], [0.534, 3.444, 8.874], [0.878, 7.835, 5.225], [8.447, 1.697, 5.73], [2.409, 5.303, 7.333], [0.527, 2.686, 10.581], [3.881, 1.928, 2.703], [8.001, 7.6, 0.458], [3.943, 6.097, 7.705], [10.67, 6.496, 1.669], [1.941, 4.525, 8.861], [0.56, 6.095, 4.671], [7.726, 6.347, 1.788], [7.152, 0.875, 8.159], [2.805, 2.85, 1.617], [8.728, 6.756, 9.876], [1.974, 7.489, 9.243], [0.034, 0.805, 7.254], [3.434, 4.387, 1.136], [6.379, 6.956, 0.804], [7.201, 0.0, 1.57], [3.942, 2.85, 4.233], [8.953, 3.007, 6.734], [4.78, 10.209, 2.355], [4.615, 4.473, 3.863], [9.155, 6.332, 0.768], [3.462, 5.421, 2.837], [9.355, 10.313, 2.419], [1.207, 6.137, 8.346], [9.196, 6.866, 2.656], [8.516, 0.76, 4.49], [0.475, 10.506, 1.147], [0.738, 9.235, 3.231], [9.964, 1.203, 8.68], [3.661, 4.52, 8.497], [2.332, 7.981, 6.031], [9.754, 10.373, 8.023], [9.823, 9.823, 4.89], [4.46, 5.844, 9.438], [3.162, 8.181, 2.836], [8.824, 4.994, 10.388], [5.001, 4.563, 2.101], [10.221, 4.026, 10.104], [2.531, 10.582, 2.358], [8.487, 2.265, 8.457], [6.011, 5.736, 10.253], [1.658, 5.898, 10.028], [9.047, 10.755, 10.709], [6.344, 5.21, 1.224], [2.133, 4.262, 2.418], [0.518, 4.857, 2.063], [3.02, 6.41, 6.143], [8.235, 4.813, 1.302], [2.231, 6.789, 4.585], [3.177, 6.74, 10.304], [1.716, 1.823, 0.881], [5.294, 7.934, 1.562], [6.993, 7.16, 9.869], [7.412, 0.475, 6.457], [2.417, 7.116, 7.595], [10.17, 1.897, 6.056], [2.398, 2.739, 3.329], [8.527, 0.35, 9.097], [5.242, 3.028, 3.029]], "H": [[1.488, 2.056, 3.685], [5.086, 2.533, 0.443], [1.347, 8.449, 9.552], [6.093, 0.874, 8.698], [2.987, 8.973, 5.993], [7.817, 4.998, 3.998], [4.479, 6.252, 6.541], [3.408, 7.237, 0.601], [4.23, 3.534, 8.153], [5.284, 5.075, 4.655], [8.338, 8.694, 0.688], [7.651, 9.069, 7.685], [0.753, 5.042, 5.522], [6.618, 10.743, 5.708], [0.097, 2.13, 5.118], [6.431, 2.896, 6.822], [9.494, 3.081, 3.118], [7.503, 5.183, 8.191], [0.02, 6.872, 5.658], [9.077, 7.939, 3.119], [10.352, 9.401, 8.354], [6.556, 7.973, 9.132], [9.517, 7.261, 9.155], [1.17, 0.456, 7.157], [6.36, 2.637, 3.216], [4.098, 2.291, 5.275], [8.837, 4.154, 6.445], [0.636, 7.426, 1.574], [4.36, 8.447, 8.722]], "N": [[10.649, 9.78, 2.217], [0.146, 8.947, 4.524], [6.046, 10.567, 1.971], [8.994, 10.451, 3.805], [3.791, 0.4, 2.665], [3.012, 6.839, 3.292], [1.663, 0.484, 1.387], [10.501, 0.013, 10.759], [8.539, 0.028, 1.31], [4.467, 8.71, 2.264], [2.164, 9.235, 2.882]]}}, "structure_relaxed_by_dft": {"cubic_cell_side_angstrom": 10.76, "positions_angstrom": {"B": [[8.308, 10.232, 7.677], [10.498, 3.815, 0.96], [0.058, 1.067, 10.211], [7.197, 4.396, 10.654], [0.185, 4.546, 8.342], [7.3, 2.128, 6.993], [9.515, 0.192, 6.346], [10.264, 2.822, 7.735], [8.465, 5.267, 3.117], [0.437, 5.421, 0.5], [4.45, 2.945, 1.314], [2.1, 5.093, 5.373], [3.108, 4.983, 10.251], [9.577, 4.008, 2.451], [10.285, 5.599, 3.355], [7.685, 3.28, 9.636], [7.603, 5.619, 9.34], [3.584, 7.471, 8.769], [2.798, 4.181, 4.075], [0.789, 3.289, 9.077], [0.867, 7.832, 5.247], [8.468, 1.766, 5.746], [2.467, 5.216, 7.281], [0.549, 2.599, 10.571], [3.821, 1.856, 2.624], [8.058, 7.609, 0.539], [3.912, 6.123, 7.699], [10.701, 6.471, 1.791], [1.983, 4.513, 8.862], [0.558, 6.061, 4.728], [7.743, 6.325, 1.814], [7.182, 0.769, 8.137], [2.691, 2.796, 1.541], [8.805, 6.799, 9.932], [1.805, 7.398, 9.189], [0.116, 1.187, 7.309], [3.374, 4.359, 1.103], [6.407, 6.979, 0.83], [7.257, 0.035, 1.632], [3.883, 2.774, 4.154], [8.763, 3.126, 6.785], [4.828, 10.154, 2.393], [4.557, 4.393, 3.802], [9.206, 6.336, 0.82], [3.414, 5.353, 2.789], [9.409, 10.373, 2.429], [1.145, 5.935, 8.303], [9.167, 6.826, 2.734], [8.557, 0.93, 4.415], [0.512, 10.316, 1.102], [0.739, 9.213, 3.261], [9.952, 1.496, 8.817], [3.702, 4.535, 8.487], [2.317, 7.941, 6.03], [9.955, 10.646, 8.051], [9.94, 9.978, 4.944], [4.433, 5.896, 9.449], [3.164, 8.129, 2.869], [8.944, 4.99, 10.415], [4.948, 4.521, 2.042], [10.482, 4.205, 10.095], [2.567, 10.476, 2.321], [8.338, 2.281, 8.496], [6.028, 5.826, 10.228], [1.584, 5.873, 10.031], [9.068, 0.013, 10.696], [6.309, 5.232, 1.229], [2.077, 4.197, 2.391], [0.464, 4.815, 2.168], [3.039, 6.414, 6.121], [8.252, 4.793, 1.291], [2.218, 6.729, 4.573], [3.073, 6.785, 10.279], [1.686, 1.626, 0.796], [5.319, 7.941, 1.595], [7.071, 7.219, 9.914], [7.538, 0.448, 6.457], [2.327, 7.017, 7.559], [10.136, 2.199, 6.104], [2.34, 2.661, 3.285], [8.587, 0.445, 9.114], [5.18, 2.962, 2.935]], "H": [[1.435, 1.972, 3.658], [5.009, 2.495, 0.36], [1.163, 8.371, 9.418], [6.101, 0.588, 8.602], [2.976, 8.938, 6.031], [7.714, 4.921, 3.964], [4.438, 6.361, 6.504], [3.246, 7.32, 0.564], [4.338, 3.564, 8.23], [5.233, 4.962, 4.612], [8.359, 8.69, 0.862], [8.052, 9.074, 7.707], [0.758, 5.021, 5.586], [6.793, 10.646, 5.71], [0.032, 2.6, 5.2], [6.3, 2.733, 6.784], [9.44, 2.975, 3.036], [7.607, 5.297, 8.192], [0.012, 6.846, 5.679], [9.077, 7.914, 3.178], [10.658, 9.745, 8.355], [6.656, 8.072, 9.203], [9.604, 7.321, 9.232], [1.29, 0.986, 7.282], [6.29, 2.557, 3.135], [4.053, 2.191, 5.181], [8.534, 4.24, 6.442], [0.662, 7.408, 1.795], [4.146, 8.513, 8.655]], "N": [[10.65, 9.74, 2.222], [0.143, 8.964, 4.561], [6.144, 10.458, 2.084], [9.1, 10.599, 3.812], [3.81, 0.338, 2.605], [2.988, 6.778, 3.27], [1.718, 0.301, 1.286], [10.53, 10.574, 10.695], [8.596, 0.126, 1.314], [4.474, 8.667, 2.319], [2.166, 9.187, 2.919]]}}, "run_times": ["melt and quenches on learned NEPs in LAMMPS, and an anneal on PET-MAD-S 1.6, 6 runs (118 to 122 atoms): 3,888 to 6,669 s each on 4 vCPUs (AMD EPYC, Intel Xeon).", "r²SCAN+rVV10 relaxation in VASP, 6 runs (118 to 122 atoms): 684 to 2,863 s each on 16 vCPUs (AMD EPYC).", "r²SCAN response to a field in VASP, 4 runs (120 to 122 atoms): 711 to 1,142 s each on 16 vCPUs (AMD EPYC, Intel Xeon).", "r²SCAN+rVV10 force constants in VASP, 3 runs (120 to 122 atoms): 624 to 911 s each on 16 vCPUs (AMD EPYC, Intel Xeon).", "r²SCAN+rVV10 elastic constants in VASP, 5 runs (120 to 122 atoms): 975 to 2,120 s each on 16 vCPUs (AMD EPYC).", "HSE06 levels in VASP, 4 runs (120 to 122 atoms): 76 to 122 s each on 16 vCPUs (AMD EPYC, Intel Xeon).", "r²SCAN optical spectrum in VASP, 4 runs (120 to 122 atoms): 323 to 928 s each on 16 vCPUs (AMD EPYC, Intel Xeon).", "r²SCAN response to a field in VASP (again, by damped steps, as the Born charges had missed their sum rule), 3 runs (120 to 122 atoms): 1,479 to 9,921 s each on 16 vCPUs (AMD EPYC, Intel Xeon).", "r²SCAN+rVV10 force constants in VASP, with no result: 351 s on 16 vCPUs (AMD EPYC)."]}